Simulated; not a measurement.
{"formula": "MgZnO2", "space_group": "Pmc2_1", "property": "point defect", "of": {"defect": "Zn vacancy"}, "method": {"name": "r²SCAN supercell at one k-point, searched from several starting structures in PBEsol, corrected for its size, and set against HSE06's band edges, with the energies of the states that are stable or nearly so from a larger supercell of 160 atoms", "program": "VASP 6.6.1, with our DFT code for the band edges and the permittivity, and pydefect 0.10.1 for the correction", "known_error": "This sort of defect wasn't checked systematically, but donors' levels deeper than 0.1 eV were 0.4 eV from measured ones on average, and anion vacancies' 0.6 eV, and localised holes were up to 0.8 eV too deep; formation energies were 0.5 eV off for Schottky and Frenkel pairs, nearly all in halides, and a like calculation of neutral oxygen vacancies was 0.8 eV off; those tests had no larger supercell."}, "notes": ["Charges from +2 to −2 were calculated, in a supercell of 64 atoms whose images lie 10.0 Å apart. There, at one mean-value k-point, away from Γ, VASP relaxed 38 defect structures with PBEsol, and then, with r²SCAN, the best at each charge that the defect held. A relaxation stops, often at its first step in the second functional, once it is predicted to gain under 4 meV more in the first or 8 meV in the second, and that gain is counted. One that runs out of steps may have up to 50 meV left. The size correction (after Kumagai and Oba) uses a static permittivity of 6.5 to 7.7 by axis.", "At a charge of 0 or above, the vacancy's holes can bond the anions around it in many ways. So further starting structures brought those anions together, or moved one towards the empty site. The most promising new structures, if any, were also relaxed in r²SCAN, and count where it finds them clearly lower. A still lower one isn't ruled out.", "The remaining notes are on the crystal's structure and ground state.", "The gap in r²SCAN is typically 20 to 30% too narrow, by our tests."], "caution": "Some of these results are doubtful; see the notes after them.", "structure": {"cell": {"a": 3.265, "b": 5.614, "c": 5.153}, "sites": [["Mg", "2a", 0, 0.1706, 0], ["Zn", "2b", 0.5, 0.3329, 0.5002], ["O", "2a", 0, 0.1638, 0.6163], ["O", "2b", 0.5, 0.3324, 0.1146]], "relaxed_in": "r²SCAN", "starting_structure": "an ordered model of a disordered alloy, made by putting other elements into a structure from the Materials Project or the Crystallography Open Database and relaxing it with the learned potential PET-OMat"}, "values": {"host_band_gap_eV": 3.86, "stable_charges": [0, -1, -2], "further_charges_may_be_stable": true, "transition_levels": [{"charges": "0/-1", "above_valence_band_eV": null, "below_conduction_band_eV": null}, {"charges": "-1/-2", "above_valence_band_eV": 2.33, "below_conduction_band_eV": 1.53, "kind": "hole localised at the defect"}], "formation_energy_with_fermi_level_at_valence_band_top_eV": {"0": null, "-1": 5.8, "-2": 8.13}, "formation_energy_with_fermi_level_in_mid_gap_eV": 3.88, "growth_for_these_energies": {"favours_the_defect": "most", "chemical_potentials_from_elements_at_0_K_eV": {"Zn": -2.17}, "in_equilibrium_with": ["the phases into which the crystal would decompose, in its place", "O₂ gas at 1000 K and 1 bar", "solid ZnO from the Materials Project"]}, "opposite_growth": {"chemical_potentials_from_elements_at_0_K_eV": {"Zn": 0.0}, "in_equilibrium_with": ["the phases into which the crystal would decompose, in its place", "elemental Zn"], "adds_to_formation_energy_eV": 2.17}, "unpaired_electrons": {"-1": 1, "-2": 0}, "capture_of_a_carrier": {"charge_before": -1, "captures": "electron", "zero_phonon_line_eV": 1.53, "relaxation_energy_eV": 0.88, "mean_phonon_energy_meV": 56, "huang_rhys_factor": 15.8, "classical_barrier_to_nonradiative_capture_eV": 0.12, "emission_peak_if_radiative_eV": 0.65, "emission_width_at_300_K_eV": 0.58}}, "ground_state": {"method": "r²SCAN", "program": "our DFT code", "energy_above_hull_meV_per_atom": 51, "magnetic_order": "none"}, "notes_on_the_results": {"notes": ["Aligned by the mean electrostatic potential, HSE06's valence-band top lies 0.91 eV below r²SCAN's, and its conduction-band bottom 0.29 eV above r²SCAN's, whose gap is 2.66 eV with the supercell's settings. Unless it is said below, a deep level stays put while those edges move, so its depth changes by that edge's shift.", "With r²SCAN, VASP also relaxed the states that are stable or nearly so in a larger supercell, of 160 atoms whose images lie 13.1 Å apart, and corrected them likewise. That changed their energies by −0.02 eV at −1, +0.09 eV at −1 with the hole trapped, +0.02 eV at −1 with the hole trapped in another way and −0.01 eV at −2. The results include those changes, while the structures, the relaxation that follows a capture and any other state's energy are the first cell's. Counting from the valence-band top, the first cell alone gave (0/−1) not settled; (−1/−2) at 2.43 eV.", "The level (0/−1) isn't given: a further hole may well be held like the one before it, but this method can't show how deeply. At the level (−1/−2) the hole is localised on a single O (one with 2 Mg and 1 Zn neighbours). Its energy is taken from the orbital that it empties, in the distorted cell with that orbital filled, since r²SCAN would spread it out, and moves with the valence-band top from r²SCAN to HSE06. It isn't known whether the defect can turn positive.", "At a charge of −2, its 4 nearest O (at first 1.98 Å away) move about 0.25 Å outwards. At a charge of −1 the defect has the localised hole. 79% of its orbital is on one O. The O's 2 bonds to Mg, of 1.88 Å, lengthen by 0.09 Å, and its bond to Zn, of 1.88 Å, lengthens by 0.08 Å.", "These energies put the crystal 51 meV per atom above its competing phases of other formulas, so it is taken as level with them, which narrows the chemical potentials' range or fixes them.", "At a charge of −1 the defect can capture an electron from the conduction-band bottom, which frees 1.53 eV. The atoms then move, by 2.2 amu^½ Å in mass-weighted distance, and give 0.88 eV to phonons, so the emission peaks at 0.65 eV. Of that relaxation, 0.33 eV is the correction for the cell's size, mostly for the ions' polarisation beyond it. The motion and its forces are only those within the cell. By the forces that set off that motion, the phonons' mean energy is 56 meV, and so the Huang–Rhys factor is 16. That makes the band 0.52 eV wide at half its height in the cold, and 0.58 eV at 300 K. The two states' parabolas cross 0.12 eV up, which is the classical barrier to capture without light. Any error in HSE06's gap passes into these energies. Stiff modes rule the phonons' mean energy, so the Huang–Rhys factor is a lower bound. In our tests in GaN, this method's emission peaks were 0.15 to 0.9 eV too low.", "These further numbers aren't settled. States at a charge of +2 and 0 aren't counted, since this method can't put a further, loosely held hole on the same footing as the trapped first one. If they are counted, then by r²SCAN's own states, at +2, +1, 0, −1 and −2, without the trapped one, (+2/0) lies 0.30 eV above the valence-band top, and (0/−1) lies 1.50 eV above the valence-band top.", "With the Fermi level at the valence-band top, Mg on Zn's site and a distant vacancy of Mg together cost 2.2 eV less, so there this vacancy may turn into such a pair.", "These numbers aren't settled, and are only for information. With the Fermi level at the valence-band top, the formation energy came out at 5.55 eV or less at a charge of 0. A bound isn't a run's energy, but that of the next charge with a weakly bound carrier added.", "O₂ is taken as no richer than at 1000 K and 1 bar, and all else is at 0 K. No growth is in equilibrium with so unstable a crystal. Its own atoms' chemical potentials are on average 0.05 eV higher than those that are used, and one element's may be many times that, which would shift the formation energies, but not the levels.", "HSE06 often makes so wide a gap too narrow, by a few tenths of an eV or, in the widest, by over 2 eV, so levels may lie further from one edge or both than is given, and one just inside the true gap may be missed. The edges' error also passes into the formation energies of charged states, and of those with a shallow or localised carrier.", "Another form of this crystal is 1 meV per atom lower, so this one may be unstable to a distortion that this supercell can't hold."]}, "run_times": {"this_property": ["Our DFT code, r²SCAN single point (8 atoms, 90 k-points): 12 s on 4 vCPUs (Intel Xeon).", "Our DFT code, HSE06 single point with band energies (8 atoms, 108 k-points, bands at 4 k-points): 38 s on 16 vCPUs (AMD EPYC).", "Our DFT code, r²SCAN single point with band energies (8 atoms, 250 k-points, bands at 4 k-points): 14 s on 4 vCPUs (Intel Xeon).", "Our DFT code, r²SCAN DFPT Γ-point phonons, permittivity and Born charges with their ground state (8 atoms, 160 k-points, further k-points of its own for the field's response): 16 s on 16 vCPUs (AMD EPYC).", "pydefect, finite-size charge corrections, 43 runs: 2 to 4 s each on 4 vCPUs, summing to 93 s.", "Its runs, timed or not, include those on the perfect crystal, and any on an element, but not those behind its hull of competing phases."]}}